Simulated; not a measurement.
{"formula": "CdGa4Sb4Se", "space_group": "R3m", "property": "dielectric response", "method": {"name": "r²SCAN perturbation theory for the field, and r²SCAN+rVV10 finite displacements for the vibrations, at 0 K", "program": "dft", "known_error": "In our tests against measurements, in r²SCAN, electronic permittivities of main-group and closed-shell compounds were typically 4% too high (65 crystals), and static ones under 20 were 4% off (85, mostly measured at room temperature)."}, "notes": ["In our tests on crystals that have gaps under 1.5 eV and no Pb or Bi, the electronic permittivity was up to 40% off.", "The indices and the reflectance, at normal incidence, hold well below the gap and above the vibrations, and the polarisability is by Clausius and Mossotti's relation. A single permittivity is a mean over directions, and the single index and the reflectance follow from the mean electronic permittivity. The principal indices are listed lowest first, and the birefringence is their spread.", "Tensors have x along a and y in the plane of a and b, and a Born tensor is that of the atom at its site's listed position, with a row for each direction of the field. An element's sites are numbered in the structure's order.", "The listed frequencies are harmonic, at Γ and transverse, with each degenerate set given once. Stability away from Γ wasn't calculated.", "The static permittivity is for a cell that keeps its shape, so it leaves out any part from a piezoelectric strain.", "The remaining notes are on the crystal's structure and ground state.", "The ground state's two gaps alone don't show whether spin–orbit coupling has inverted the bands.", "With spin–orbit coupling a gap in r²SCAN+rVV10 is usually too narrow, unless the bands are inverted, so it needn't be nearer the real one than the gap without."], "caution": "Some of these results are doubtful; see the notes after them.", "values": {"static_permittivity": 15.1, "electronic_permittivity": 13.2, "ionic_permittivity": 1.88, "refractive_index": 3.63, "principal_refractive_indices": [3.53, 3.679, 3.679], "birefringence": 0.148, "reflectance_below_the_gap": 0.323, "electronic_polarisability_Å3_per_formula_unit": 54.5, "static_permittivity_tensor": [[15.2, 0, 0], [0, 15.2, 0], [0, 0, 14.8]], "electronic_permittivity_tensor": [[13.5, 0, 0], [0, 13.5, 0], [0, 0, 12.5]], "born_charges_e": [{"site": "Cd", "mean": 2.28, "tensor": [[2.02, 0, 0], [0, 2.02, 0], [0, 0, 2.79]]}, {"site": "Ga1", "mean": 1.6, "tensor": [[1.64, 0, 0], [0, 1.64, 0], [0, 0, 1.53]]}, {"site": "Ga2", "mean": 2.3, "tensor": [[2.08, 0, 0], [0, 2.08, 0], [0, 0, 2.75]]}, {"site": "Ga3", "mean": 1.6, "tensor": [[1.69, 0, 0], [0, 1.69, 0], [0, 0, 1.42]]}, {"site": "Ga4", "mean": 1.66, "tensor": [[1.68, 0, 0], [0, 1.68, 0], [0, 0, 1.61]]}, {"site": "Sb1", "mean": -1.59, "tensor": [[-1.63, 0, 0], [0, -1.63, 0], [0, 0, -1.52]]}, {"site": "Sb2", "mean": -1.57, "tensor": [[-1.61, 0, 0], [0, -1.61, 0], [0, 0, -1.48]]}, {"site": "Sb3", "mean": -1.76, "tensor": [[-1.88, 0, 0], [0, -1.88, 0], [0, 0, -1.52]]}, {"site": "Sb4", "mean": -1.66, "tensor": [[-1.77, 0, 0], [0, -1.77, 0], [0, 0, -1.43]]}, {"site": "Se", "mean": -2.87, "tensor": [[-2.23, 0, 0], [0, -2.23, 0], [0, 0, -4.16]]}], "infrared_active_frequencies_cm-1": [30, 34, 41, 44, 78, 83, 136, 150, 155, 175, 208, 220, 221, 222, 224, 225, 228, 246], "permittivity_that_each_adds": [0.03, 0.0, 0.0, 0.0, 0.05, 0.0, 0.08, 0.01, 0.43, 0.13, 0.01, 0.06, 0.09, 0.0, 0.05, 0.21, 0.53, 0.2], "other_optical_frequencies_cm-1": [], "highest_polar_longitudinal_frequency_cm-1": 254}, "structure": {"cell": {"a": 4.312, "c": 53.007}, "sites": [["Cd", "3a", 0, 0, 0], ["Ga", "3a", 0, 0, 0.1981], ["Ga", "3a", 0, 0, 0.3986], ["Ga", "3a", 0, 0, 0.5979], ["Ga", "3a", 0, 0, 0.7982], ["Sb", "3a", 0, 0, 0.1481], ["Sb", "3a", 0, 0, 0.5479], ["Sb", "3a", 0, 0, 0.7481], ["Sb", "3a", 0, 0, 0.9478], ["Se", "3a", 0, 0, 0.3526]], "relaxed_in": "r²SCAN+rVV10", "starting_structure": "a calculated one, made by putting other elements into a structure from the Materials Project or the Crystallography Open Database and relaxing it with the learned potential PET-OMat"}, "ground_state": {"method": "r²SCAN+rVV10", "program": "dft", "energy_above_hull_meV_per_atom": 7, "magnetic_order": "none"}, "notes_on_the_results": {"notes": ["The least direct gap is only 0.46 eV in r²SCAN+rVV10, whose gaps are usually too narrow, so the electronic permittivity and the figures that grow with it may be too large. In our tests r²SCAN's ε∞ was 7% above measurement in GaAs, but 29% in Cu₂O, whose band edge has d states.", "Of the 1.88 that the ions add to the mean permittivity, 0.53 comes from the vibration at 228 cm⁻¹ (kinetic energy 63% Ga and 37% Sb), 0.43 from that at 155 cm⁻¹ (65% Se and 34% Cd) and 0.21 from that at 225 cm⁻¹ (64% Ga and 35% Sb). The polar vibrations' mean frequency, weighted by what each adds and taken over inverse squares, is 192 cm⁻¹. That leaves out those under 136 cm⁻¹, which together add only 0.08.", "The lowest optical vibration's kinetic energy is 41% Sb, 25% Ga, 21% Cd and 12% Se, and the highest one's 59% Ga and 36% Se.", "Spin–orbit coupling may invert the bands, and these values, which leave it out, could then be far off.", "The remaining notes are on the crystal's structure and ground state.", "In r²SCAN+rVV10, a gap as narrow as this crystal's is often half the real one, or less."]}, "run_times": {"this_property": ["r²SCAN+rVV10 finite-difference Γ-point phonons with their ground state (10 atoms, 169 k-points): 7.6 min on 4 vCPUs (Intel Xeon 6975P-C).", "r²SCAN DFPT permittivity and Born charges with their ground state (10 atoms, 169 k-points, 1,352-point k-mesh for the density and further k-points of its own for the field's response): 5.6 min on 16 vCPUs (AMD EPYC).", "Together these used 2.0 vCPU-hours."]}}